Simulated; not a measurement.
{"formula": "CePt4Ge12", "space_group": "Im-3", "property": "electric field gradients and quadrupole couplings", "method": {"name": "r²SCAN", "program": "dft", "known_error": "These runs use the DFT code's usual PAW data, as the ground state did."}, "notes": ["The gradients are for atoms at rest. Vzz is the tensor's principal value of largest size. A coupling is the size of eQVzz/h, for the isotope's tabulated quadrupole moment Q (Stone, IAEA, INDC(NDS)-0833, 2021).", "Spin–orbit coupling is left out, which can move the gradients at and beside Ce and Pt. In our tests it moved some heavy elements' by next to nothing, and Bi's in Bi₂Se₃ by over half.", "We haven't compared a gradient at Pt with measurement, so the known error doesn't cover it.", "The remaining notes are on the crystal's structure and ground state.", "r²SCAN leaves the 4f electron of trivalent Ce at the Fermi level, which can make an insulator a metal. A partly filled 4f shell has several states in r²SCAN, and a calculation can end in one that is up to 0.1 eV per atom above the lowest.", "r²SCAN can give a metal moments that are too large, or that the real one lacks, and can choose the wrong order."], "caution": "Some of these results are doubtful; see the notes after them.", "structure": {"cell": {"a": 8.645}, "sites": [["Ce", "2a", 0, 0, 0], ["Pt", "8c", 0.25, 0.25, 0.25], ["Ge", "24g", 0, 0.1499, 0.3546]], "relaxed_in": "r²SCAN", "starting_structure": "a calculated one from the Materials Project"}, "values": {"sites": {"Ce": {"Vzz_1e21_V_per_m2": null}, "Pt": {"Vzz_1e21_V_per_m2": 6.63, "asymmetry": 0.03}, "Ge": {"Vzz_1e21_V_per_m2": 5.8, "asymmetry": 0.11, "isotope": "73Ge", "quadrupole_coupling_size_MHz": 27.5, "highest_NQR_line_MHz": 4.57}}}, "ground_state": {"method": "r²SCAN", "program": "dft", "energy_above_hull_meV_per_atom": 16, "magnetic_order": "antiferromagnetic"}, "notes_on_the_results": {"notes": ["In 10²¹ V/m², Vzz comes out as +2.75 (asymmetry 0.45) at Ce. That isn't given as a value, since the f shell may be partly filled, and this calculation can't be relied on for which of its orbitals are filled.", "At Pt, a coarser mesh of k-points changes the gradient by 12%.", "Among the atoms of Pt, Vzz lies along 4 different directions.", "By Löwdin's projections in the DFT code, Pt's d orbitals hold 8.91 electrons, and dxy + dx²−y² − (dxz + dyz)/2 − dz² is −0.06, with z along the axis of Vzz. These counts move charge from anions to cations, so they compare only between sites with like neighbours, and to about 0.03 electron. A positive imbalance makes Vzz more positive, but uneven p orbitals, which aren't counted, often outweigh it.", "The gradient at Pt is what is left of large parts that cancel.", "At Ge, a coarser mesh of k-points may change the gradient by up to a quarter, or by 0.04 × 10²¹ V/m² where it is small.", "The gradients are those of the magnetic state, whose order, uneven filling of the orbitals or slight distortion can give a site a gradient or an asymmetry that the structure's symmetry forbids. Where it makes a site's atoms differ, the largest is given. Vzz runs from +6.30 to +6.63 at Pt and from +5.09 to +5.80 at Ge. An NQR line leaves out the hyperfine field of that order, which would split it."]}, "run_times": {"this_property": ["r²SCAN single point with electric field gradients (34 atoms, 144 k-points, spin-polarised): 8.6 min on 16 vCPUs (Intel Xeon).", "r²SCAN single point with electric field gradients on a coarser k-mesh as a check (34 atoms, 96 k-points, spin-polarised): 5.3 min on 16 vCPUs (Intel Xeon).", "r²SCAN single point (34 atoms, 128 k-points, spin-polarised): 7.0 min on 16 vCPUs (AMD EPYC).", "Together these used 5.5 vCPU-hours."]}}